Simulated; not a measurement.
{"material": "amorphous Zr₅₀Hf₃₀La₂₀ oxide", "nominal_atomic_percent": {"Hf": 10.34, "La": 6.9, "O": 65.52, "Zr": 17.24}, "how_its_cells_were_made": "The learned potential PET-MAD-S 1.6 cooled 6 melts of about 98 atoms (starting temperature 4200 to 4500 K) at 94 to 280 K/ps, with its pressure corrected to DFT's, to 45% of their starting temperature, and then to 300 K in a few ps. VASP, in r²SCAN+rVV10 without spin, then relaxed each glass's atoms and volume at 0 K. Springs kept the hot anions from pairing. So fast a quench leaves more disorder than a real glass has, and the composition may really crystallise or unmix.", "cell": "Number 5 of 5. One cell's values scatter about the glass's.", "atoms_in_the_cell": {"Hf": 10, "La": 6, "O": 63, "Zr": 17}, "structure": {"method": "A learned potential's quench, last relaxed in r²SCAN+rVV10 by our DFT code.", "cubic_cell_side_angstrom": 10.84, "positions_angstrom": {"Hf": [[8.18, 1.0, 3.1], [1.8, 9.23, 7.37], [9.11, 5.82, 10.39], [1.79, 6.22, 1.36], [4.36, 4.18, 6.09], [9.01, 2.58, 9.2], [4.93, 5.48, 3.16], [6.62, 5.62, 8.1], [10.66, 10.58, 5.4], [0.46, 8.46, 10.11]], "La": [[1.19, 6.51, 4.86], [4.21, 9.77, 9.68], [9.58, 8.44, 2.34], [4.97, 7.94, 6.02], [9.97, 4.05, 2.58], [1.78, 2.22, 7.87]], "O": [[3.69, 2.08, 2.42], [7.43, 9.72, 8.6], [5.91, 4.15, 2.23], [7.19, 7.26, 6.89], [0.89, 4.71, 6.27], [5.95, 0.27, 3.25], [4.13, 10.06, 1.54], [2.13, 7.09, 7.53], [7.62, 5.78, 0.96], [5.81, 4.94, 9.89], [9.08, 9.82, 6.48], [10.75, 8.92, 8.22], [7.41, 8.11, 3.71], [6.18, 3.86, 7.2], [1.87, 7.81, 2.61], [1.03, 0.22, 7.01], [1.0, 5.27, 2.95], [3.37, 5.05, 1.86], [7.08, 1.9, 1.52], [10.31, 6.57, 8.94], [3.59, 5.51, 4.78], [2.24, 4.78, 10.41], [3.29, 0.2, 4.5], [4.71, 5.96, 7.35], [0.29, 9.69, 0.85], [5.91, 0.33, 10.51], [8.33, 3.03, 3.81], [7.57, 6.93, 9.42], [5.73, 1.36, 7.12], [9.73, 7.01, 6.42], [1.63, 1.87, 10.6], [1.93, 9.69, 9.38], [9.73, 1.67, 2.0], [7.05, 2.55, 9.65], [3.6, 3.84, 8.07], [8.44, 4.68, 8.65], [1.15, 9.04, 5.25], [6.01, 10.02, 5.83], [4.73, 2.75, 0.12], [6.41, 8.75, 0.45], [4.57, 7.3, 9.61], [9.4, 0.84, 10.2], [7.88, 10.14, 1.8], [10.58, 6.53, 0.81], [8.66, 4.72, 5.96], [5.3, 7.06, 2.01], [3.15, 2.57, 5.62], [10.7, 3.43, 8.52], [8.47, 1.93, 7.33], [9.57, 10.36, 3.72], [9.06, 3.82, 0.18], [6.27, 5.7, 4.75], [4.44, 8.63, 3.86], [9.16, 8.65, 10.35], [2.1, 7.3, 10.46], [7.56, 1.05, 5.08], [5.58, 2.94, 4.89], [1.24, 2.79, 2.16], [0.36, 1.62, 4.83], [1.5, 0.23, 2.69], [3.77, 9.37, 7.36], [9.63, 6.49, 3.72], [3.7, 1.19, 8.85]], "Zr": [[8.9, 8.21, 8.05], [2.78, 3.23, 0.81], [5.07, 0.9, 5.15], [8.14, 6.59, 5.04], [6.86, 3.73, 0.56], [7.44, 0.08, 6.95], [0.4, 0.9, 1.03], [6.03, 6.85, 0.11], [7.84, 10.31, 10.58], [2.08, 1.89, 3.89], [5.2, 1.13, 1.46], [2.82, 9.57, 3.03], [5.14, 2.49, 8.81], [3.11, 6.04, 8.91], [6.05, 9.01, 2.57], [10.19, 5.13, 7.36], [7.52, 3.04, 5.68]]}}, "density": {"method": "The volume that VASP's r²SCAN+rVV10 gave after the learned potential's quench.", "known_error": "It was 4% from the measured density (root mean square) in 45 oxide glasses and dense films.", "g_per_cm3": 6.75}, "thermal_conductivity": {"method": "Calculated by the harmonic theory of Allen and Feldman, in r²SCAN+rVV10 without spin, by our plane-wave PAW DFT code. That relaxed the cell's atoms again at its volume, to 0.003 eV/Å, and found its force constants by perturbation theory, at 500 eV and Γ. They were interpolated to 4×4×4 wavevectors, with the long-ranged forces of the Born charges. A mode's diffusivity sums its couplings to the others by the heat flux, and we gave that sum's delta function a Gaussian's standard deviation of 1.1 meV, which is four spacings of the lower half of the modes. The modes have Bose–Einstein statistics, and the structure is frozen at every temperature. Anharmonicity, the long free paths of sound waves, any electrons' heat and a film's interfaces are left out.", "known_error": "It usually reads low, and it failed its check on films. For about 55 bulk oxide glasses at room temperature, it gave a median 0.8 of the measured value, and 0.65 to 1.1 for eight in ten. About a quarter of those were measured as diffusivities, which we multiplied by our own heat capacities. For 19 oxide and nitride films the median was 0.8 too, but that range was 0.5 to 1.6, and it predicted the changes between one laboratory's films no better than assuming none. In–Zn and In–Ga–Zn oxides read 0.45 to 0.75, and no oxide of Hf or Zr could be checked. Other temperatures are nearly unchecked, and the cold values can be much lower still, as Si₃N₄'s was at 100 K.", "at_300_k_w_per_m_k": 0.836, "along_x_y_and_z_at_300_k_w_per_m_k": [0.779, 0.891, 0.837], "by_temperature_w_per_m_k": {"100 K": 0.429, "150 K": 0.589, "200 K": 0.702, "250 K": 0.781, "300 K": 0.836, "400 K": 0.902, "500 K": 0.938, "600 K": 0.96}}, "dielectric_response": {"method": "Perturbation theory in r²SCAN+rVV10 by our DFT code, on a shifted 2×2×2 mesh, with the ions' part from the harmonic modes at Γ. One soft mode can dominate that part in a cell.", "known_error": "These weren't themselves checked against measurements. In 356 oxide cells both constants were a median 2% above those of a method in VASP, whose static constant erred by about 25% against measured oxides. That one was 1.6 to 1.8 times too high for five of nine films with much La or Zr, and only 0.4 to 0.6 of the four highest measured constants, those of Nb₂O₅, SrTa₂O₆, LaLuO₃ and a bismuth borate.", "electronic_dielectric_constant": 4.47, "static_dielectric_constant": 24.9, "mean_born_charges_e": {"Hf": 4.96, "La": 4.38, "O": -2.56, "Zr": 5.04}}, "notes_on_the_results": {"remarks": ["1 of the 6 melts showed Bragg peaks at first, and ended amorphous only when cooled again, faster.", "One melt gave no relaxation. The relaxation stalled."]}, "run_times": ["r²SCAN+rVV10 relaxation, perturbation theory with a field and Allen–Feldman sums in our DFT code (96 atoms): 711 s on 16 vCPUs (AMD EPYC)."]}